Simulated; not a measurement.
{"formula": "C13H13AgN2O2S", "space_group": "P-1", "property": "Bader charges", "method": {"name": "r²SCAN+rVV10, with Bader's analysis of the density", "program": "our DFT code", "known_error": "In our tests on over 100 crystals, our DFT code's and VASP's mean charges of an element differed by 0.01 e in the median, and by about 0.3 e at most, in perchlorates, where our DFT code's match a calculation with all the electrons."}, "notes": ["Sites are numbered by element in the order of the structure's list, and are given only where an element's atoms differ by 0.05 e or more.", "A Bader charge is not an oxidation state: in a salt it's usually smaller, and in an alloy it also counts how the atoms share the space.", "Our own script averages the atoms' charges, and gives any maximum of the density on a bond between two like atoms of a non-metal or metalloid to those atoms.", "The remaining notes are on the crystal's structure and ground state.", "r²SCAN+rVV10 puts Cu's and Ag's filled d levels too high, so such a compound's gap is typically 0.6 to 1.1 eV too narrow, and can close."], "structure": {"cell": {"a": 5.971, "b": 8.079, "c": 13.579, "alpha": 92.78, "beta": 94.7, "gamma": 102.02}, "sites": [["Ag", "1a", 0, 0, 0], ["Ag", "1d", 0.5, 0, 0], ["C", "2i", -0.004, 0.0983, 0.3647], ["C", "2i", 0.0122, 0.8152, 0.5454], ["C", "2i", 0.1728, 0.3722, 0.6049], ["C", "2i", 0.1876, 0.2769, 0.5092], ["C", "2i", 0.1937, 0.4656, 0.2361], ["C", "2i", 0.2092, 0.1015, 0.3292], ["C", "2i", 0.2757, 0.4638, 0.9039], ["C", "2i", 0.2953, 0.6244, 0.9478], ["C", "2i", 0.3988, 0.2763, 0.4723], ["C", "2i", 0.3668, 0.2729, 0.1248], ["C", "2i", 0.3741, 0.433, 0.172], ["C", "2i", 0.4108, 0.189, 0.3828], ["C", "2i", 0.4434, 0.4354, 0.8444], ["O", "2i", 0.0287, 0.8593, 0.1949], ["O", "2i", 0.4522, 0.9636, 0.2144], ["N", "2i", 0.1838, 0.1342, 0.1318], ["N", "2i", 0.4699, 0.7521, 0.9341], ["H", "2i", 0.0674, 0.4668, 0.5937], ["H", "2i", 0.0338, 0.3716, 0.2195], ["H", "2i", 0.1597, 0.9721, 0.6777], ["H", "2i", 0.1763, 0.8217, 0.5153], ["H", "2i", 0.1342, 0.3614, 0.9157], ["H", "2i", 0.1616, 0.5923, 0.2268], ["H", "2i", 0.0933, 0.2874, 0.6586], ["H", "2i", 0.1719, 0.6543, 0.9965], ["H", "2i", 0.25, 0.4592, 0.3144], ["H", "2i", 0.3423, 0.4383, 0.6378], ["H", "2i", 0.4352, 0.3088, 0.8114], ["H", "2i", 0.4258, 0.8101, 0.6464], ["H", "2i", 0.5555, 0.3462, 0.5141], ["S", "2i", 0.2242, 0.0009, 0.2125]], "relaxed_in": "r²SCAN+rVV10", "starting_structure": "a measured one from the Crystallography Open Database"}, "values": {"mean_charges_e": {"Ag": 0.55, "C": 0.08, "O": -1.4, "N": -1.38, "H": 0.06, "S": 3.17}, "charges_of_unlike_sites_e": {"C1": -0.02, "C2": -0.03, "C3": -0.03, "C4": -0.01, "C5": -0.02, "C6": -0.21, "C7": 0.0, "C8": 0.52, "C9": -0.04, "C10": 0.94, "C11": 0.01, "C12": -0.03, "C13": -0.04, "N1": -1.46, "N2": -1.3, "H1": 0.02, "H2": 0.05, "H3": 0.11, "H4": 0.05, "H5": 0.09, "H6": 0.06, "H7": 0.07, "H8": 0.06, "H9": 0.02, "H10": 0.02, "H11": 0.12, "H12": 0.08, "H13": 0.04}, "mean_basin_volumes_Å3": {"Ag": 22.9, "C": 10.2, "O": 18.1, "N": 13.0, "H": 6.5, "S": 5.6}}, "ground_state": {"method": "r²SCAN+rVV10", "program": "our DFT code", "energy_above_hull_meV_per_atom": 230, "magnetic_order": "none"}, "notes_on_the_results": {"notes": ["The basins leave out 3% of the cell, where the density is under 0.001 electrons per bohr³.", "The remaining notes are on the crystal's structure and ground state.", "Its volume ends 8% smaller than in the measured structure from which it began. The calculation leaves out thermal and zero-point expansion."]}, "run_times": {"this_property": ["Our DFT code, r²SCAN+rVV10 single point with Bader charges (64 atoms, 80 k-points): 54 s on 16 vCPUs (AMD EPYC)."]}}